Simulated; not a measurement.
{"material": "amorphous In₅₂Ga₃₄W₁₄ oxide", "family": "amorphous oxide semiconductors", "design": {"base": "In", "second": "Ga", "second_percent": 34, "third": "W", "third_percent": 14, "fourth": null, "fourth_percent": 0}, "nominal_atomic_percent": {"Ga": 12.55, "In": 19.19, "O": 63.1, "W": 5.17}, "method": "The learned potential PET-MAD-S 1.6 cooled 6 melts of about 101 atoms (starting temperature 3100 to 3500 K) at 68 to 78 K/ps, with its pressure corrected to DFT's, to 45% of their starting temperature, and then to 300 K in a few ps. r²SCAN+rVV10 then relaxed each glass's atoms and volume at 0 K. Springs kept the hot anions from pairing. So fast a quench leaves more disorder than a real glass has, and the composition may really crystallise or unmix. VASP then calculated the cells in r²SCAN+rVV10 at one k-point, without spin. A cell counts as relaxed if no force is over 0.15 eV/Å. A learned potential proposes how the ions follow a strain or a field, and directions in which it slides are pinned. That can leave one cell's modulus a fifth too high. The moduli are Voigt's averages, an upper bound. Neighbours are counted within 1.32 times the cation's usual distance to its three nearest anions, and their means are over the cations. The mean bond length averages each kind of bond's median. The formation energy is from the elements' crystals and molecules, whose runs had their own cutoff and k-meshes, with no correction. The electrons' responses are plain r²SCAN's. ε∞ is from our DFT code, by perturbation theory on a 3×3×3 mesh, with the cells as VASP had relaxed them. The ions' part of κ is VASP's, with Born charges from a finite field at one k-point. The spectrum is VASP's, of independent electrons on a 3×3×3 mesh, with the empty bands raised by HSE06's shift. Tauc's line is fitted where α is 30,000 to 200,000 per cm, and no gap is given where it ends well below the cells' lowest transitions. The index is at 633 nm, from our DFT code's ε∞, with that spectrum's dispersion.", "check_against_measurements": {"summary": "Against measurements on dense films and bulk glasses of oxides and oxynitrides, this method's mean error, and its root-mean-square error in a change, were: density 1% low and 5% (45 cases); Young's modulus 18% low and 21% (29 cases); index 1% high and 3% (34 cases); dielectric constant κ 3% low and 37% (76 cases); Tauc gap 13% low and 23% (31 cases, and 1 with no value). Over amorphous materials of all sorts, they were 1% high and 2% for 50 bond lengths, and 1% high and 13% for 53 coordination numbers. No formation energy or thermal conductivity was compared. Those cases had ε∞ from VASP's finite field at one k-point, so the index and κ with our DFT code's ε∞ haven't been compared with measurements.", "properties": {"density": {"bar": "met", "least_change_taken_as_resolved": "12%"}, "Young's modulus": {"bar": "missed, with an error in a change of 21% (23% among films), against a bar of 11% and 64% for predicting no change", "least_change_taken_as_resolved": "26%"}, "refractive index": {"bar": "missed, with an error in a change of 4.1% among films, against a bar of 3.5% and 19% for predicting no change", "least_change_taken_as_resolved": "7%"}, "dielectric constant κ": {"bar": "missed, with an error in a change of 37% (45% among films), against a bar of 15% and 90% for predicting no change", "least_change_taken_as_resolved": "57%"}, "mean bond length": {"bar": "missed, with an error in a change of 2.7% among films, against a bar of 2% and 22% for predicting no change", "least_change_taken_as_resolved": "4%"}, "mean coordination number": {"bar": "missed, with an error in a change of 13% (15% among films), against a bar of 10% and 69% for predicting no change", "least_change_taken_as_resolved": "17%"}}}, "density_g_per_cm3": {"mean": 6.429, "standard_error": 0.06, "cells": 6}, "youngs_modulus_gpa": {"mean": 92.279, "standard_error": 1.229, "cells": 6}, "refractive_index": {"mean": 2.062, "standard_error": 0.014, "cells": 4}, "static_dielectric_constant": {"mean": 13.604, "standard_error": 0.599, "cells": 4}, "tauc_gap_ev": {"mean": 3.211, "standard_error": 0.042, "cells": 4}, "mean_coordination": {"mean": 5.287, "standard_error": 0.068, "cells": 6}, "mean_bond_length_angstrom": {"mean": 2.035, "standard_error": 0.005, "cells": 6}, "formation_energy_ev_per_atom": {"mean": -1.946, "standard_error": 0.004, "cells": 6}, "reuss_lower_bound_on_youngs_modulus_gpa": 73.013, "neighbours": {"Ga": {"O": {"number": 4.566, "median_distance_angstrom": 1.888}}, "In": {"O": {"number": 5.75, "median_distance_angstrom": 2.157}}, "O": {"Ga": {"number": 0.911, "median_distance_angstrom": 1.888}, "In": {"number": 1.751, "median_distance_angstrom": 2.157}, "W": {"number": 0.433, "median_distance_angstrom": 1.851}}, "W": {"O": {"number": 5.323, "median_distance_angstrom": 1.851}}}, "spectrum": {"note": "Near and below the gap it includes the defect states that so fast a quench leaves.", "photon_energy_ev": [2.2, 2.7, 3.2, 3.7, 4.2, 4.7, 5.2, 5.7, 6.2], "epsilon_2": [0.0, 0.001, 0.031, 0.224, 0.705, 1.248, 1.924, 2.647, 3.023]}, "notes_on_the_results": {"remarks": ["HSE06's highest filled and lowest empty levels at Γ, which may be a defect's, lie 2.91, 2.76, 3.14, 3.04 eV apart in the cells. It puts the six levels on each side of the gap 1.09 eV further apart, on average, than r²SCAN does.", "Tauc's line is fitted to the cells' mean r²SCAN spectrum of independent electrons, raised by that much, where α is 30,000 to 200,000 cm⁻¹. α first reaches 10,000 cm⁻¹ at 3.55 eV and 100,000 cm⁻¹ at 4.50 eV.", "The cells' own indices are 2.070, 2.098, 2.033, 2.046, and those cells' mean density is 6.379 g/cm³."]}, "run_times": ["r²SCAN response to a field in our DFT code, 4 runs (100 atoms): 30 to 33 s each on one H100."]}